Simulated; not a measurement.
{"formula": "K2CeNpTe4", "space_group": "P2/m", "property": "refractive index and optical absorption", "method": {"name": "r²SCAN+rVV10 by independent particles, moved to HSE06's gap, without excitons, local fields, phonons or spin–orbit coupling", "program": "dft", "known_error": "In our test on PbTe, whose gap spin–orbit coupling nearly closes, this method falsely made it a solar cell of 28% efficiency."}, "notes": ["Spin–orbit coupling, which is left out, splits a partly filled f shell, and may change the gap and this spectrum markedly.", "The onsets share the error of HSE06's gap. We have no test on such magnets, and in our tests on four magnetic dioxides of actinides HSE06 missed the measured gap by 0.3 eV on average.", "The remaining notes are on the crystal's structure and ground state.", "r²SCAN leaves the 4f electron of trivalent Ce at the Fermi level, which can make an insulator a metal. A partly filled 4f shell has several states in r²SCAN, and a calculation can end in one that is up to 0.1 eV per atom above the lowest.", "A partly filled 5f shell has several states in r²SCAN, and a calculation can end in one that is up to 0.1 eV per atom above the lowest, with another gap and another ranking of the magnetic orders.", "The ground state's moments on neptunium are the spins alone, without the orbital moments that spin–orbit coupling brings. The real moments on neptunium, and their order, may be quite different, or they may vanish.", "The ground state's two gaps alone don't show whether spin–orbit coupling has inverted the bands.", "With spin–orbit coupling a gap in r²SCAN+rVV10 is usually too narrow, unless the bands are inverted, so it needn't be nearer the real one than the gap without.", "r²SCAN+rVV10 can choose the wrong magnetic order, or give one to a crystal that really has none."], "caution": "Some of these results are doubtful; see the notes after them.", "values": {"refractive_index_at_long_wavelengths": 2.41, "electronic_permittivity": 5.82, "refractive_index_at_589_nm": 2.69, "refractive_index_at_589_nm_by_polarisation": {"perpendicular to the ab plane": 2.44, "along a": 2.76, "along b": 2.84}, "birefringence_at_long_wavelengths": 0.212, "birefringence_at_589_nm": 0.402, "abbe_number": null, "onset_of_direct_absorption_at_1_per_μm_eV": 2.29, "onset_above_band_gap_eV": 0.35, "onset_of_direct_absorption_at_10_per_μm_eV": 2.88, "direct_absorption_at_589_nm_per_μm": 0.11, "efficiency_of_an_ideal_solar_cell_0.5_μm_thick_by_direct_absorption_percent": 15.1}, "structure": {"cell": {"a": 7.99, "b": 4.622, "c": 8.508, "beta": 108.32}, "sites": [["K", "1a", 0, 0, 0], ["K", "1e", 0.5, 0.5, 0], ["Ce", "1f", 0, 0.5, 0.5], ["Np", "1g", 0.5, 0, 0.5], ["Te", "2m", 0.2418, 0, 0.7184], ["Te", "2n", 0.2639, 0.5, 0.2832]], "relaxed_in": "r²SCAN+rVV10", "starting_structure": "a calculated one from the Alexandria database"}, "ground_state": {"method": "r²SCAN+rVV10", "program": "dft", "energy_above_hull_meV_per_atom": 0, "magnetic_order": "antiferromagnetic"}, "notes_on_the_results": {"notes": ["Spin–orbit coupling takes much of r²SCAN+rVV10's gap, so this spectrum, which lacks it, may be far from the real one.", "Every transition is moved up by 0.92 eV, which makes the least direct gap 1.96 eV, as in HSE06. The band gap in HSE06 is 1.94 eV, and without phonons nothing is absorbed between the two.", "The transition across r²SCAN+rVV10's least direct gap is forbidden or nearly so: its Kane energy 2|p|²/m is under 0.01 eV. The first transition at that point whose mean Kane energy is 1 eV or more lies 2.33 eV higher.", "Direct absorption that is under 1 per μm, but can still matter in a thick piece, begins at the least direct gap of 1.96 eV.", "Some polarisation reaches 1 per μm at 2.27 eV, and at 2.42 eV all of them do, a spread of 0.15 eV. The first polarisation lies along b and the last nearly perpendicular to the ab plane, 90° apart.", "Up to 9 eV, the mean ε₂, smoothed by 0.1 eV, has peaks of 6.8 at 4.1 eV and 8.4 at 6.5 eV.", "Light of 589 nm lies above the direct gap, so the index there is the real part of a complex one, which we haven't tested and which can change fast with the wavelength. The mean index rises by 0.3002 from 656 to 486 nm, for an Abbe number of 5.6, which doesn't count, since the crystal absorbs at or near those wavelengths.", "Sunlight (AM1.5G) offers 16.1 mA/cm² above the band gap of 1.94 eV, of which a film 500 nm thick on a mirror, with no reflection at its front, absorbs 10.1. With only the radiative loss of a perfect absorber with that gap, a film's efficiency would be 15.1%.", "In a magnet one shift for all transitions is crude, and those within an ion's own shell, which colour many such crystals, are missing. With Np, spin–orbit coupling could lower the edge by anything from almost nothing to about 1.2 eV, and no value from this spectrum is corrected for that. If p, d or f levels of Np and Te form a band edge, spin–orbit coupling mixes them, which can brighten a weak or forbidden transition, though not one that parity forbids, and can shrink the spread between polarisations. r²SCAN+rVV10 misplaces the f levels of Ce and Np, so the transitions from or to them are unreliable.", "The remaining notes are on the crystal's structure and ground state.", "Beside the open 4f shell of trivalent Ce, the gap in r²SCAN+rVV10 usually opens at the 4f levels, and one of this size was typically a third of HSE06's in our tests."]}, "run_times": {"this_property": ["HSE06 single point with band energies, 2 runs (16 atoms, 20 k-points, bands at 6 k-points, spin-polarised): 18 to 23 min each on 32 vCPUs (Intel Xeon).", "PBEsol+U single point, 2 runs (16 atoms, 6 k-points, spin-polarised): 20 s to 6.6 min each on 4 vCPUs (AMD EPYC).", "PBEsol+U search for the lowest filling of the orbitals (16 atoms, 6 k-points, spin-polarised, light settings): 6.2 min on 4 vCPUs (AMD EPYC).", "r²SCAN+rVV10 single point with independent-particle optics, 2 runs (16 atoms, 72 k-points, spin-polarised): 14 min (1 k-point for the optics, 76 empty bands) and 79 min (149 empty bands, k·p interpolation between the k-points) on 16 vCPUs (Intel Xeon).", "Together these used 47 vCPU-hours."]}}